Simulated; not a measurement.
{"formula": "Ba2MgZrSe5", "space_group": "Cmc2_1", "property": "refractive index and optical absorption", "method": {"name": "r²SCAN+rVV10 by independent particles, moved to HSE06's gap, without excitons, local fields, phonons or spin–orbit coupling", "program": "dft", "known_error": "In our tests on 54 crystals with direct gaps over 1.2 eV, it missed the refractive index measured below the gap by 3% on average, while Abbe numbers were about a quarter too high, and absorption near the edge was often only half the measured."}, "notes": ["The onsets share the error of HSE06's gap. In our tests on 150 semiconductors to which it gave 1 to 4 eV, HSE06 missed the measured gap by 0.3 eV on average, and was up to about 1 eV too narrow in ionic ones."], "caution": "Some of these results are doubtful; see the notes after them.", "values": {"refractive_index_at_long_wavelengths": 2.56, "electronic_permittivity": 6.57, "refractive_index_at_589_nm": 2.87, "refractive_index_at_589_nm_by_polarisation": {"along a": 2.95, "along b": 2.94, "along c": 2.7}, "birefringence_at_long_wavelengths": 0.174, "birefringence_at_589_nm": 0.251, "abbe_number": null, "onset_of_direct_absorption_at_1_per_μm_eV": 1.89, "onset_above_band_gap_eV": 0.4, "onset_of_direct_absorption_at_10_per_μm_eV": 2.8, "direct_absorption_at_589_nm_per_μm": 1.7, "efficiency_of_an_ideal_solar_cell_0.5_μm_thick_by_direct_absorption_percent": 19.3}, "structure": {"cell": {"a": 4.189, "b": 18.417, "c": 13.256}, "sites": [["Ba", "4a", 0, 0.1082, 0], ["Ba", "4a", 0, 0.1295, 0.3767], ["Mg", "4a", 0, 0.4437, 0.2363], ["Zr", "4a", 0, 0.2114, 0.6672], ["Se", "4a", 0, 0.0637, 0.6296], ["Se", "4a", 0, 0.2833, 0.0335], ["Se", "4a", 0, 0.3057, 0.3058], ["Se", "4a", 0, 0.3524, 0.6836], ["Se", "4a", 0, 0.4978, 0.9049]], "relaxed_in": "r²SCAN+rVV10", "starting_structure": "a calculated one from the Alexandria database"}, "ground_state": {"method": "r²SCAN+rVV10", "program": "dft", "energy_above_hull_meV_per_atom": 38, "magnetic_order": "none"}, "notes_on_the_results": {"notes": ["Every transition is moved up by 0.46 eV, which makes the least direct gap 1.54 eV, as in HSE06. The band gap in HSE06 is 1.48 eV, and without phonons nothing is absorbed between the two.", "The transition across r²SCAN+rVV10's least direct gap, at Γ, is forbidden or nearly so: its Kane energy 2|p|²/m is under 0.01 eV. The first transition at that point whose mean Kane energy is 1 eV or more lies 1.27 eV higher.", "Direct absorption that is under 1 per μm, but can still matter in a thick piece, begins at the least direct gap of 1.54 eV.", "Some polarisation reaches 1 per μm at 1.87 eV, and at 2.09 eV all of them do, a spread of 0.23 eV. By axis, it is first reached at 1.87 eV along a, 2.09 eV along b and 1.95 eV along c.", "Up to 9 eV, the mean ε₂, smoothed by 0.1 eV, has peaks of 7.4 at 3.1 eV and 8.6 at 6.8 eV.", "Light of 589 nm lies above the direct gap, so the index there is the real part of a complex one, which we haven't tested and which can change fast with the wavelength. The mean index rises by 0.1450 from 656 to 486 nm, for an Abbe number of 12.9, which doesn't count, since the crystal absorbs at or near those wavelengths.", "Sunlight (AM1.5G) offers 29.5 mA/cm² above the band gap of 1.48 eV, of which a film 500 nm thick on a mirror, with no reflection at its front, absorbs 17.9 by direct transitions. With only the radiative loss of a perfect absorber with that gap, a film's efficiency would be 19.3%.", "Spin–orbit coupling, which is left out, narrows the least direct gap by 0.12 eV, and may move the onsets by as much.", "The remaining notes are on the crystal's structure and ground state.", "At its size, the gap in r²SCAN+rVV10 is typically 20 to 40% too narrow, by our tests, and can be under half the real one."]}, "run_times": {"this_property": ["HSE06 single point with band energies (18 atoms, 40 k-points, bands at 2 k-points): 44 s on 32 vCPUs (AMD EPYC).", "r²SCAN+rVV10 single point with independent-particle optics (18 atoms, 40 k-points, 20-point k-mesh for the optics, 243 bands, k·p interpolation between the k-points): 3.1 min on 4 vCPUs (AMD EPYC).", "r²SCAN+rVV10 single point with independent-particle optics (18 atoms, 40 k-points, 1 k-point for the optics, 59 empty bands): 96 s on 4 vCPUs (AMD EPYC).", "Together these used 42 vCPU-minutes."]}}